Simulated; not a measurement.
{"formula": "In2SnS4", "space_group": "Cmcm", "property": "elastic stiffness", "method": {"name": "r²SCAN, from the stresses under strains of about 1% with the atoms relaxed, at 0 K", "program": "dft", "known_error": "In our tests of r²SCAN on semiconductors and insulators without moments, the bulk modulus was typically 6% from the measured one (167 crystals), and the shear modulus 4%, mostly too high (57). The strained cells have tetrahedra with Blöchl's correction."}, "notes": ["The constants are the independent ones, in Voigt's notation, with x along a and y in the plane of a and b.", "The first three moduli are a polycrystal's, as Hill's means of Reuss's and Voigt's bounds, and they give the sound speeds and the Debye temperature. The hydrostatic bulk modulus is a single crystal's, in the limit of zero pressure. The minimum conductivity is Cahill's estimate of what vibrations alone would carry in the same solid fully disordered, at high temperature, and isn't the crystal's.", "An elastically stable crystal can still have unstable vibrations.", "The values leave out spin–orbit coupling."], "caution": "The crystal's structure or ground state is in some doubt; see the notes after the results.", "values": {"bulk_modulus_GPa": 65.2, "shear_modulus_GPa": 28.6, "young_modulus_GPa": 74.8, "poisson_ratio": 0.31, "elastically_stable": true, "elastic_constants_GPa": {"C11": 124, "C12": 42.2, "C13": 46.2, "C22": 101, "C23": 47.5, "C33": 92.4, "C44": 18.9, "C55": 33.3, "C66": 34.8}, "density_g_per_cm3": 5.08, "hydrostatic_bulk_modulus_GPa": 64.9, "bulk_modulus_bounds_GPa": [64.9, 65.5], "shear_modulus_bounds_GPa": [27.7, 29.5], "universal_anisotropy_index": 0.35, "bulk_over_shear_modulus": 2.28, "young_moduli_along_x_y_z_GPa": [96.4, 73.6, 63.6], "linear_compressibilities_along_x_y_z_per_TPa": [3.98, 5.36, 6.08], "longitudinal_sound_speed_km_per_s": 4.51, "transverse_sound_speed_km_per_s": 2.37, "mean_sound_speed_km_per_s": 2.65, "debye_temperature_K": 281, "minimum_lattice_thermal_conductivity_W_per_m_K": 0.65}, "measured": ["Measured on In11Sn5.5S22 (alloy): density 4.99 g/cm³ (single crystal, monoclinic, a = 1563.6 pm cell, X-ray).", "Measured on In11Sn5.5S22 (alloy): density 4.98 g/cm³ (single crystal, experimental density)."], "structure": {"cell": {"a": 3.887, "b": 12.636, "c": 12.692}, "sites": [["In", "8f", 0, 0.3586, 0.0647], ["Sn", "4c", 0, 0.0958, 0.25], ["S", "4a", 0, 0, 0], ["S", "4c", 0, 0.447, 0.25], ["S", "8f", 0, 0.2706, 0.6166]], "relaxed_in": "r²SCAN", "starting_structure": "a calculated one from the Alexandria database"}, "ground_state": {"method": "r²SCAN", "program": "dft", "energy_above_hull_meV_per_atom": 50, "magnetic_order": "none"}, "notes_on_the_results": {"notes": ["The remaining notes are on the crystal's structure and ground state.", "Another structure of this formula, one built by analogy with a form of PbIn₂S₄, in space group Pnma, lies 28 meV per atom below the crystal.", "In r²SCAN, a gap as narrow as this crystal's is often half the real one, or less."]}, "run_times": {"this_property": ["r²SCAN relaxation in a fixed cell for the elastic constants, 7 runs (14 atoms, 1,734 k-points): from 45 s (3 steps) to 2.0 min (7 steps) on 16 vCPUs (AMD EPYC), summing to 9.6 min.", "r²SCAN single point for the elastic constants (14 atoms, 1,734 k-points): 21 s on 16 vCPUs (AMD EPYC).", "Together these used 2.6 vCPU-hours."]}}